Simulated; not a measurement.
{"formula": "AgAmBr6", "space_group": "C2/m", "property": "refractive index and optical absorption", "method": {"name": "r²SCAN+rVV10 by independent particles, moved to HSE06's gap, without excitons, local fields, phonons or spin–orbit coupling", "program": "dft"}, "notes": ["The remaining notes are on the crystal's structure and ground state.", "Nearly all the compounds of Am from which the hull is built are copies of like elements' compounds, so a missing competing phase is likelier than usual.", "A partly filled 5f shell has several states in r²SCAN, and a calculation can end in one that is up to 0.1 eV per atom above the lowest, with another gap and another ranking of the magnetic orders. In our tests against measurement, r²SCAN bound trivalent americium too weakly, by about 0.8 eV for each Am atom, and tetravalent by 0.4. So it can make americium divalent where it really isn't.", "The ground state's moments on americium are the spins alone, without the orbital moments that spin–orbit coupling brings. In trivalent americium, the usual kind, the orbital moment cancels the spin, so americium may really have no moment.", "r²SCAN puts the filled 5f levels of americium too high and the empty ones too low, so the real gap may be much wider than r²SCAN's, as it was by 1.5 to 2 eV in our tests of three dioxides.", "r²SCAN+rVV10 can choose the wrong magnetic order, or give one to a crystal that really has none."], "caution": "Some of these results are doubtful; see the notes after them.", "structure": {"cell": {"a": 7.074, "b": 11.243, "c": 6.741, "beta": 111.13}, "sites": [["Ag", "2a", 0, 0, 0], ["Am", "2d", 0, 0.5, 0.5], ["Br", "4i", 0.2609, 0, 0.7363], ["Br", "8j", 0.2252, 0.1678, 0.2419]], "relaxed_in": "r²SCAN+rVV10", "starting_structure": "a guess, made by putting other elements into another crystal's structure, with its cell estimated from like compounds, by learned potentials and a fit to DFT's volumes"}, "values": {"refractive_index_at_589_nm": null, "onset_of_direct_absorption_at_1_per_μm_eV": null}, "ground_state": {"method": "r²SCAN+rVV10", "program": "dft", "energy_above_hull_meV_per_atom": 89, "magnetic_order": "antiferromagnetic"}, "notes_on_the_results": {"notes": ["The unshifted direct gap is under 0.15 eV. The dipoles grow as one over that gap, and a shift doesn't shrink them, so the absorption near the edge can be far too high. So none of the figures in these notes is given as a value.", "Optical spectrum by independent particles, in the DFT code with r²SCAN+rVV10, without excitons, local fields, phonons or spin–orbit coupling. Every transition is moved up by 0.42 eV, which makes the least direct gap 0.55 eV, as in HSE06. The band gap in HSE06 is 0.51 eV, and without phonons nothing is absorbed between the two.", "The transition across r²SCAN+rVV10's least direct gap is forbidden or nearly so: its Kane energy 2|p|²/m is under 0.01 eV. No transition at that point up to 3.0 eV higher has a mean Kane energy of 1 eV.", "Averaged over polarisations, absorption reaches 1 per μm (10⁴ cm⁻¹) at 0.64 eV, which is 0.14 eV above the band gap of 0.51 eV, and 10 per μm at 0.98 eV. At 589 nm (2.10 eV) it is 29 per μm.", "Some polarisation reaches 1 per μm at 0.56 eV, and at 0.72 eV all of them do, a spread of 0.16 eV. The first polarisation lies nearly perpendicular to the bc plane and the last at 10° from a, 8° apart. In between, the strongest absorption falls back to 0.98 per μm, at 0.63 eV.", "Up to 8 eV, the mean ε₂, smoothed by 0.1 eV, has 5 peaks, of which the lowest in energy and the most prominent are 8.9 at 1.1 eV, 7.2 at 1.6 eV, 2.1 at 3.9 eV and 2.5 at 5.9 eV.", "With the ions held, the mean permittivity is 9.10 in the static limit, for a long-wave index of 3.02 and a birefringence of 0.351. At 589 nm the mean refractive index is 1.81 (1.55 at 30° from c, 2.01 along b and 2.06 at 51° from a), with a birefringence of 0.510. That photon's energy lies above the direct gap, so the index there is the real part of a complex one, and can change fast with the wavelength. The mean index doesn't rise from 656 nm to 486, where it is 2.24 and 1.69, so it has no Abbe number.", "Sunlight (AM1.5G) offers 66.6 mA/cm² above the band gap of 0.51 eV, of which a film 500 nm thick on a mirror, with no reflection at its front, absorbs 62.0. With only the radiative loss of a perfect absorber with that gap, the film's efficiency would be 14.0%.", "The shift exceeds the gap that it corrects, so the strength of the absorption near the edge is uncertain. In a magnet one shift for all transitions is crude, and those within an ion's own shell, which colour many such crystals, are missing. Its magnetic order, with its orbitals, has less symmetry than the given structure, and so adds to any difference between polarisations. Domains, or warmth, would average that part out. Local fields would lower the index and the absorption most for light polarised perpendicular to its layers. With Am, spin–orbit coupling could lower the edge by anything from almost nothing to about 1.2 eV, and no value from this spectrum is corrected for that. If p, d or f levels of Am form a band edge, spin–orbit coupling mixes them, which can brighten a weak or forbidden transition, though not one that parity forbids, and can shrink the spread between polarisations. r²SCAN+rVV10 misplaces the f levels of Am, so the transitions from or to them are unreliable.", "The remaining notes are on the crystal's structure and ground state.", "The ground state's band edges weren't searched for again with spin–orbit coupling, so its gap with that may be too wide."], "on_the_method": {"known_error": "Our tests don't cover a spectrum that fails its checks."}}, "run_times": {"this_property": ["HSE06 single point with band energies, 6 runs (32 atoms, 9 k-points, spin-polarised): from 12 min (bands at 7 k-points) to 17 min (bands at 9 k-points) on 32 vCPUs, summing to 91 min.", "PBEsol+U single point, 2 runs (32 atoms, 6 k-points, spin-polarised): 26 s to 2.7 min each on 4 vCPUs.", "PBEsol+U single point (32 atoms, 6 k-points, spin-polarised): 2.2 min on 16 vCPUs (AMD EPYC).", "PBEsol+U search for the lowest filling of the orbitals (32 atoms, 6 k-points, spin-polarised, light settings): 3.2 min on 4 vCPUs (AMD EPYC).", "r²SCAN+rVV10 single point with independent-particle optics (32 atoms, 112 k-points, 221 empty bands, k·p interpolation between the k-points, spin-polarised): 66 min on 32 vCPUs (AMD EPYC).", "r²SCAN+rVV10 single point with independent-particle optics (32 atoms, 112 k-points, 1 k-point for the optics, 90 empty bands, spin-polarised): 5.5 min on 16 vCPUs (AMD EPYC).", "Together these used 86 vCPU-hours."]}}